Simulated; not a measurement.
{"material": "amorphous SiO₂/largely crystalline HfO₂ with an oxide layer of Gd", "family": "dipole layers between amorphous silica and largely crystalline hafnia", "design": {"dopant": "Gd", "codopant": null, "share": 50}, "added_cations_1e14_per_cm2": {"Gd": 7.26}, "method": "Learned potentials made this structure. NEP89 quenched the two films, and PET-MAD relaxed them, and then, with every mass set to 25 u, melted the middle of the stack at 5000 K, held it at 3200 K for 4.5 ps, cooled it to 1400 K in 9 ps and then to 100 K, and relaxed it. r²SCAN in VASP at 420 eV (PAW, Γ point, dipole correction) then relaxed it for up to 12 steps, towards 0.12 eV/Å. Atoms tagged 0 stayed where the potentials put them, and those tagged 2 moved as one body. A threshold shift is the vacuum step of a blank, which is the same stack with a layer of HfO₂, less this stack's. The learned potential is poor for open 4f shells, so it melted Y in place of Gd, and only the DFT relaxation tells the two apart. There Gd is trivalent, with its 4f electrons held in the core, so their levels are left out of the gap. Our DFT code has no PAW file of Eu, Gd or Yb with 4f in the core, so VASP calculated these cells. The undoped ones are our DFT code's.", "check_against_measurements": "This method missed its check: for six elements, differences between mean shifts were 0.32 V off, where 0.25 was allowed and predicting no change gives 0.44. That supports a large change's direction, and not its size. The other quantities are unchecked. Measured with Gd alone, in other stacks: about −0.35 V from a cap of unknown dose, though +0.11 V without the gate's silicon overlayer (Caraveo-Frescas et al., Applied Physics Letters, 2012).", "limits": "There is no silicon channel, gate metal or fixed charge, and the layer was put at the interface by hand. The potentials have no explicit long-range electrostatics. PET-MAD's energies favour large dipoles more than r²SCAN's do, so it probably exaggerates differences between layers. The slab's free faces can set its gap. The melt's height is fixed by an assumed volume for each oxide, which the added thickness mostly repeats.", "note": "This is one small glass. Its step scatters from glass to glass by 0.6 to 1.2 V, depending on the layer, so only the mean of many is a prediction. A state's shares are of its weight inside VASP's PAW spheres, and another division would give other shares.", "zero_of_the_shifts": "The blank only adds HfO₂ to HfO₂, which should shift nothing, yet its vacuum step lies 0.26 ± 0.05 V from that of the stack with no layer, for an unknown cause. So the zero of these shifts is unsure by about that much, and those from the blank were mostly more negative than the measured ones.", "threshold_shift_of_all_cells_V": {"mean": -0.396, "standard_error": 0.07, "cells": 127, "mean_from_the_stack_with_no_layer": -0.132}, "r2SCAN": {"vacuum_step_hafnia_less_silica_eV": -1.951, "slab_gap_eV": 3.818, "highest_filled_state_shares": {"O": 0.95, "Si": 0.02, "Hf": 0.0, "Gd": 0.02}, "lowest_empty_state_shares": {"O": 0.14, "Si": 0.0, "Hf": 0.86, "Gd": 0.0}, "threshold_shift_V": 0.582, "largest_force_left_eV_per_angstrom": 0.286, "dopants": {"Gd": {"effective_coordination_number": 5.2, "oxygen_bond_angstrom": 2.291, "share_of_its_oxygens_on_Si": 0.61, "share_of_its_oxygens_on_Hf": 0.45}}, "Si_O_Si_bridges": 38, "oxygens_on_one_Si": 20, "O_O_bonds": 0}, "structure_from_the_learned_potentials": {"cell_angstrom": [10.5, 10.5, 29.0], "elements": "O O Si O O O O Si Si O O Si O O O Si O O Si Si Si O O Si O O O Si O O Si Si O O O O O Si Si O O O Si Si O O Si O O Si O O O O O O O O O Si O Si Si O O O O Si Si O O Si Hf O O O Hf Hf O O O Hf O Hf O Hf Hf O O Hf Hf O O O O Hf O O O O Hf Hf O Hf Hf O O O O O O O O O Hf Hf Hf Hf O O O O O Hf O O Hf O O O O Hf O O O Hf Hf O O O Hf O O O O O Gd O Gd O O O O O Gd Gd O Gd Gd Gd O Gd O O", "tags": "10001011101011000110110111110011001110110101000100010101111001010000100011221212111121222222212221121212211211221112122212211111111212221122122111111111111111111111", "positions_angstrom": [[9.498, 2.895, 10.149], [0.514, 7.755, 7.85], [7.578, 5.099, 5.889], [5.448, 2.96, 7.243], [10.472, 0.746, 11.224], [6.96, 9.418, 5.672], [8.16, 7.615, 10.96], [8.882, 3.5, 11.54], [2.553, 0.608, 9.24], [1.35, 4.02, 5.304], [9.574, 5.702, 15.552], [0.034, 3.964, 6.289], [1.244, 1.546, 9.16], [3.698, 9.145, 12.844], [3.249, 5.728, 5.535], [6.077, 6.374, 8.142], [7.47, 6.648, 5.315], [9.752, 6.197, 9.419], [10.223, 1.448, 9.806], [3.808, 7.034, 6.299], [6.412, 1.78, 11.754], [8.814, 5.128, 11.567], [5.039, 7.69, 5.47], [0.67, 5.747, 15.087], [0.04, 7.279, 11.692], [8.192, 10.208, 10.342], [5.997, 1.076, 10.386], [6.531, 7.588, 10.728], [6.71, 7.757, 7.576], [0.316, 5.029, 7.48], [6.799, 10.367, 9.601], [2.6, 10.208, 12.284], [4.504, 6.445, 7.673], [2.979, 3.756, 7.376], [7.273, 3.147, 11.58], [2.897, 0.131, 10.751], [9.643, 3.049, 12.868], [4.164, 3.02, 8.2], [9.367, 6.493, 10.941], [1.741, 5.305, 16.235], [4.05, 3.232, 5.052], [1.95, 5.893, 9.258], [5.555, 2.891, 5.636], [9.792, 0.62, 16.572], [9.461, 0.794, 8.483], [3.743, 1.508, 8.608], [9.966, 0.881, 6.953], [6.008, 8.949, 10.016], [0.534, 10.145, 6.641], [2.902, 4.169, 5.784], [2.411, 9.718, 8.38], [6.198, 6.313, 9.749], [6.595, 4.036, 5.124], [2.722, 1.164, 13.118], [0.008, 2.388, 6.676], [4.961, 0.998, 14.574], [5.921, 7.188, 12.173], [1.831, 3.746, 10.935], [3.323, 5.795, 11.431], [0.559, 6.25, 8.491], [9.084, 4.483, 5.723], [4.082, 1.987, 13.671], [1.488, 8.949, 7.294], [4.097, 4.031, 9.538], [8.576, 0.774, 6.143], [6.12, 1.372, 5.461], [6.996, 5.216, 7.424], [7.029, 0.372, 6.397], [2.773, 4.833, 10.22], [2.605, 8.134, 6.408], [6.599, 0.377, 8.022], [6.583, 7.89, 5.951], [1.655, 2.162, 18.471], [0.517, 1.592, 16.945], [6.497, 5.552, 23.94], [1.578, 0.304, 22.134], [4.132, 3.749, 19.866], [2.689, 9.051, 22.416], [5.46, 5.282, 19.928], [9.354, 3.802, 21.936], [6.79, 2.407, 16.134], [1.749, 5.547, 18.259], [6.119, 5.05, 14.481], [9.386, 3.62, 19.805], [4.054, 2.054, 23.904], [9.469, 7.964, 15.543], [0.102, 0.3, 23.521], [4.108, 0.304, 21.94], [9.303, 2.053, 23.896], [2.692, 2.053, 22.425], [7.939, 5.551, 22.412], [9.302, 5.556, 23.892], [6.498, 9.047, 23.941], [8.136, 9.103, 20.259], [1.246, 2.052, 23.948], [5.353, 0.298, 23.525], [4.105, 3.801, 21.941], [0.305, 6.795, 18.557], [0.155, 1.839, 19.818], [6.824, 3.799, 22.133], [4.129, 7.155, 19.79], [5.352, 7.298, 23.519], [1.105, 5.146, 13.671], [5.352, 3.8, 23.526], [7.94, 2.05, 22.418], [8.499, 5.638, 20.198], [2.791, 5.538, 20.261], [1.575, 3.802, 22.135], [5.911, 7.577, 19.032], [3.898, 6.597, 14.01], [9.352, 7.3, 21.929], [6.825, 0.3, 22.131], [6.967, 9.638, 15.674], [3.414, 8.999, 20.185], [7.055, 0.904, 14.842], [0.1, 3.801, 23.524], [6.412, 8.722, 17.395], [2.689, 5.553, 22.418], [1.244, 5.554, 23.942], [9.356, 0.305, 21.933], [5.304, 2.192, 19.588], [4.103, 7.299, 21.934], [6.497, 2.048, 23.945], [4.132, 0.367, 19.648], [8.134, 2.004, 20.256], [2.858, 2.099, 20.334], [9.456, 0.216, 19.867], [5.723, 10.342, 18.406], [3.042, 3.722, 18.166], [0.188, 9.211, 19.813], [5.246, 7.746, 16.148], [0.1, 7.301, 23.516], [8.123, 7.492, 17.714], [1.571, 7.302, 22.124], [4.055, 9.049, 23.891], [7.939, 9.05, 22.41], [6.982, 5.796, 18.741], [5.042, 2.453, 12.39], [6.823, 7.301, 22.123], [1.246, 9.048, 23.941], [9.516, 7.634, 19.77], [9.304, 9.052, 23.886], [4.053, 5.554, 23.896], [1.25, 9.391, 12.577], [8.761, 0.584, 17.917], [10.17, 9.559, 16.407], [6.935, 1.866, 18.252], [9.017, 1.165, 15.273], [5.304, 8.32, 13.977], [7.131, 0.8, 12.835], [8.071, 3.913, 18.286], [0.507, 4.029, 18.758], [3.456, 6.621, 17.978], [6.135, 5.172, 17.111], [7.644, 4.373, 15.743], [4.295, 5.697, 15.957], [2.88, 0.63, 18.23], [5.037, 5.043, 12.642], [9.504, 9.437, 11.951], [1.291, 3.095, 12.832], [3.466, 3.43, 14.056], [2.033, 7.224, 12.79], [0.796, 7.386, 14.867], [8.745, 8.562, 13.916]]}, "structure_after_r2SCAN": {"cell_angstrom": [10.5, 10.5, 29.0], "elements": "O O Si O O O O Si Si O O Si O O O Si O O Si Si Si O O Si O O O Si O O Si Si O O O O O Si Si O O O Si Si O O Si O O Si O O O O O O O O O Si O Si Si O O O O Si Si O O Si Hf O O O Hf Hf O O O Hf O Hf O Hf Hf O O Hf Hf O O O O Hf O O O O Hf Hf O Hf Hf O O O O O O O O O Hf Hf Hf Hf O O O O O Hf O O Hf O O O O Hf O O O Hf Hf O O O Hf O O O O O Gd O Gd O O O O O Gd Gd O Gd Gd Gd O Gd O O", "tags": "10001011101011000110110111110011001110110101000100010101111001010000100011221212111121222222212221121212211211221112122212211111111212221122122111111111111111111111", "positions_angstrom": [[9.399, 2.953, 10.163], [0.514, 7.755, 7.85], [7.578, 5.099, 5.889], [5.448, 2.96, 7.243], [10.466, 0.969, 11.32], [6.96, 9.418, 5.672], [8.203, 7.758, 10.805], [8.651, 3.622, 11.47], [2.539, 0.621, 9.228], [1.35, 4.02, 5.304], [9.623, 5.566, 15.327], [0.034, 3.964, 6.289], [1.197, 1.525, 9.168], [3.641, 9.087, 12.737], [3.249, 5.728, 5.535], [6.077, 6.374, 8.142], [7.47, 6.648, 5.315], [9.747, 6.168, 9.404], [10.162, 1.5, 9.813], [3.808, 7.034, 6.299], [6.251, 1.886, 11.678], [8.569, 5.256, 11.473], [5.039, 7.69, 5.47], [0.706, 5.556, 14.846], [0.01, 7.272, 11.672], [8.187, 10.376, 10.364], [5.893, 1.148, 10.316], [6.575, 7.728, 10.657], [6.71, 7.757, 7.576], [0.316, 5.029, 7.48], [6.793, 10.473, 9.599], [2.583, 10.216, 12.272], [4.504, 6.445, 7.673], [2.979, 3.756, 7.376], [7.023, 3.314, 11.386], [2.861, 0.182, 10.749], [9.286, 3.205, 12.881], [4.164, 3.02, 8.2], [9.327, 6.556, 10.89], [1.734, 5.066, 15.993], [4.05, 3.232, 5.052], [1.951, 5.899, 9.245], [5.555, 2.891, 5.636], [9.884, 0.411, 16.264], [9.461, 0.794, 8.483], [3.743, 1.508, 8.608], [9.966, 0.881, 6.953], [6.009, 9.047, 9.948], [0.534, 10.145, 6.641], [2.902, 4.169, 5.784], [2.411, 9.718, 8.38], [6.191, 6.37, 9.77], [6.595, 4.036, 5.124], [2.69, 1.146, 13.149], [0.008, 2.388, 6.676], [5.022, 0.723, 14.397], [6.02, 7.366, 12.117], [1.795, 3.704, 10.849], [3.371, 5.76, 11.336], [0.559, 6.25, 8.491], [9.084, 4.483, 5.723], [4.088, 1.891, 13.769], [1.488, 8.949, 7.294], [4.126, 4.027, 9.534], [8.576, 0.774, 6.143], [6.12, 1.372, 5.461], [6.996, 5.216, 7.424], [7.029, 0.372, 6.397], [2.756, 4.8, 10.18], [2.605, 8.134, 6.408], [6.599, 0.377, 8.022], [6.583, 7.89, 5.951], [1.693, 2.06, 18.098], [0.519, 1.51, 16.587], [6.504, 5.414, 23.577], [1.585, 0.166, 21.771], [4.131, 3.602, 19.531], [2.696, 8.913, 22.052], [5.492, 5.082, 19.536], [9.362, 3.664, 21.572], [6.959, 2.264, 15.8], [1.791, 5.442, 17.975], [6.14, 4.902, 14.079], [9.441, 3.463, 19.472], [4.062, 1.916, 23.541], [9.572, 7.769, 15.466], [0.11, 0.163, 23.158], [4.115, 0.167, 21.577], [9.311, 1.916, 23.532], [2.699, 1.916, 22.061], [7.946, 5.413, 22.049], [9.309, 5.419, 23.528], [6.506, 8.909, 23.577], [8.139, 8.981, 19.894], [1.253, 1.914, 23.585], [5.361, 0.16, 23.162], [4.113, 3.663, 21.577], [0.293, 6.641, 18.203], [0.177, 1.671, 19.409], [6.832, 3.661, 21.77], [4.178, 7.028, 19.434], [5.359, 7.161, 23.155], [1.102, 4.924, 13.436], [5.36, 3.662, 23.162], [7.948, 1.913, 22.054], [8.482, 5.484, 19.862], [2.832, 5.404, 19.936], [1.582, 3.664, 21.771], [6.013, 7.384, 18.793], [3.935, 6.516, 13.851], [9.36, 7.163, 21.566], [6.832, 0.162, 21.767], [6.926, 9.528, 15.486], [3.428, 8.862, 19.839], [7.127, 0.752, 14.608], [0.107, 3.664, 23.16], [6.502, 8.581, 17.202], [2.696, 5.416, 22.055], [1.252, 5.416, 23.579], [9.364, 0.168, 21.57], [5.285, 2.042, 19.259], [4.11, 7.161, 21.571], [6.505, 1.91, 23.581], [4.124, 0.228, 19.293], [8.172, 1.853, 19.92], [2.839, 1.971, 19.98], [9.496, 0.053, 19.526], [5.737, 10.194, 18.152], [3.088, 3.613, 17.819], [0.177, 9.027, 19.48], [5.391, 7.509, 16.067], [0.107, 7.163, 23.152], [8.248, 7.361, 17.428], [1.579, 7.164, 21.76], [4.062, 8.912, 23.527], [7.946, 8.912, 22.047], [6.998, 5.583, 18.361], [4.903, 2.464, 12.405], [6.83, 7.163, 21.76], [1.254, 8.91, 23.577], [9.484, 7.467, 19.392], [9.311, 8.914, 23.522], [4.06, 5.416, 23.532], [1.202, 9.437, 12.534], [8.798, 0.406, 17.571], [10.351, 9.366, 16.25], [6.956, 1.749, 17.941], [9.138, 0.783, 14.881], [5.235, 8.313, 14.026], [7.153, 0.969, 12.649], [8.165, 3.762, 17.957], [0.603, 3.91, 18.546], [3.45, 6.528, 17.684], [6.198, 4.889, 16.75], [7.744, 4.233, 15.255], [4.268, 5.194, 15.567], [2.939, 0.558, 17.833], [5.364, 5.161, 12.121], [9.506, 9.483, 12.01], [1.005, 2.839, 12.605], [3.628, 3.203, 14.548], [2.099, 7.194, 12.68], [0.88, 7.2, 14.693], [8.793, 8.409, 13.879]]}, "run_times": ["melt and quench of 2 cells with the learned potential PET-MAD, 64 runs (164 atoms): 2,354 to 4,982 s each on 4 vCPUs (AMD EPYC, Intel Xeon).", "r²SCAN relaxation in VASP, 128 runs (164 atoms): 1,077 to 14,718 s each on 16 vCPUs (AMD EPYC, Intel Xeon).", "HSE06 single point in VASP, 4 runs (164 atoms): 1,086 to 1,858 s each on 16 vCPUs (AMD EPYC)."]}